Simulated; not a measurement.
{"formula": "CaSi", "space_group": "Cmcm", "property": "Bader charges", "method": {"name": "r²SCAN, with Bader's analysis of the density", "program": "our DFT code", "known_error": "In our tests on over 100 crystals, our DFT code's and VASP's mean charges of an element differed by 0.01 e in the median, and by about 0.3 e at most, in perchlorates, where our DFT code's match a calculation with all the electrons."}, "notes": ["A Bader charge is not an oxidation state: in a salt it's usually smaller, and in an alloy it also counts how the atoms share the space.", "Our own script averages the atoms' charges, and gives any maximum of the density on a bond between two like atoms of a non-metal or metalloid to those atoms.", "Electrons between the atoms, as in an electride, count as an atom's unless the density has a maximum there."], "structure": {"cell": {"a": 4.546, "b": 10.69, "c": 3.902}, "sites": [["Ca", "4c", 0, 0.1383, 0.25], ["Si", "4c", 0, 0.4314, 0.25]], "relaxed_in": "r²SCAN", "starting_structure": "a measured one from the Crystallography Open Database"}, "values": {"mean_charges_e": {"Ca": 1.33, "Si": -1.33}, "mean_basin_volumes_Å3": {"Ca": 15.0, "Si": 32.4}}, "ground_state": {"method": "r²SCAN", "program": "our DFT code", "energy_above_hull_meV_per_atom": 0, "magnetic_order": "none"}, "run_times": {"this_property": ["Our DFT code, r²SCAN single point with Bader charges (4 atoms, 2,400 k-points): 21 s on 4 vCPUs (Intel Xeon)."]}}